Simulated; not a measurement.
{"formula": "TiPd2Au6", "space_group": "C2/m", "property": "Bader charges", "method": {"name": "r²SCAN, with Bader's analysis of the density", "program": "our DFT code", "known_error": "In our tests on over 100 crystals, our DFT code's and VASP's mean charges of an element differed by 0.01 e in the median, and by about 0.3 e at most, in perchlorates, where our DFT code's match a calculation with all the electrons."}, "notes": ["Sites are numbered by element in the order of the structure's list, and are given only where an element's atoms differ by 0.05 e or more.", "A Bader charge is not an oxidation state: in a salt it's usually smaller, and in an alloy it also counts how the atoms share the space.", "Our own script averages the atoms' charges, and gives any maximum of the density on a bond between two like atoms of a non-metal or metalloid to those atoms.", "Electrons between the atoms, as in an electride, count as an atom's unless the density has a maximum there.", "The values leave out spin–orbit coupling."], "structure": {"cell": {"a": 12.395, "b": 3.923, "c": 6.504, "beta": 108.63}, "sites": [["Ti", "2a", 0, 0, 0], ["Pd", "4i", 0.4496, 0, 0.6818], ["Au", "4i", 0.1084, 0, 0.6711], ["Au", "4i", 0.219, 0, 0.334], ["Au", "4i", 0.3387, 0, 0.9941]], "relaxed_in": "r²SCAN", "starting_structure": "a calculated one from the Alexandria database"}, "values": {"mean_charges_e": {"Ti": 1.64, "Pd": -0.14, "Au": -0.23}, "charges_of_unlike_sites_e": {"Au1": -0.2, "Au2": -0.18, "Au3": -0.3}, "mean_basin_volumes_Å3": {"Ti": 9.7, "Pd": 16.0, "Au": 18.0}}, "ground_state": {"method": "r²SCAN", "program": "our DFT code", "energy_above_hull_meV_per_atom": 9, "magnetic_order": "none"}, "run_times": {"this_property": ["Our DFT code, r²SCAN single point with Bader charges (9 atoms, 640 k-points): 17 s on 16 vCPUs (AMD EPYC)."]}}